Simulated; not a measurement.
{"material": "ZrCr₂ on ZnO(0001)", "family": "contacts to zinc oxide and gallium oxide", "design": {"semiconductor": "ZnO", "face": "(0001)", "contact": "ZrCr2"}, "name": "ZrCr₂ on ZnO(0001)", "semiconductor": "ZnO", "semiconductor_face": "(0001)", "contact": "ZrCr2", "contact_structure": "relaxed from COD 1524738", "contact_space_group": "Fd-3m", "spin": "none, so any magnetic order is left out", "terminating_element": null, "segregated_element": null, "method": "Periodic cells of alternating semiconductor and contact, each with two interfaces and its own orientation of the contact, which takes the strain. The learned potential PET-MAD chose each cell's endings and arrangement. Our DFT code then relaxed all but the semiconductor's middle in r²SCAN (PAW, 480 eV). A barrier joins r²SCAN's Fermi level to the bulk's HSE06 band edges through the electrostatic potential in that middle, with spin–orbit coupling in the valence edge. It is the named face's, and the interface energy is the mean of that face's and the opposite one's. The interface energy is against the bulk semiconductor and the strained contact, whose strain energy is the learned potential's, at the chemical potentials given, which are in the middle of any range that is left free, and against the pure element for any added atoms. That with no reservoir has each cell at the potentials that favour it least, of those that the two crystals allow. A relaxation has settled once its forces are under 0.12 eV/Å and the next step promises under 0.03 eV, or once they are under 0.35 eV/Å and two steps have gained under 0.03 eV.", "check_against_measurements": {"summary": "This method failed its comparison with measurements on such contacts. Against published electron barriers of 28 contacts on ZnO and β-Ga₂O₃, it was 0.57 eV off (root mean square), and 0.28 eV too low on average. The difference between two contacts was 0.75 eV off, which is worse than the 0.25 eV of predicting none, as it makes barriers vary with the metal far more than measured ones do. Compounds and interface energies are unchecked. That comparison came before the search was made to favour stoichiometric faces, and a rerun of most of its cases was still worse than predicting none. The calculated gaps of ZnO and β-Ga₂O₃ are only 2.50 and 4.19 eV, against a measured 3.35 (as quoted in Allen's thesis, University of Canterbury, 2008) and 4.88 (as quoted by Mock et al., Physical Review B 96, 245205, 2017), so hole barriers are probably too low. So these values are this method's, and aren't known to be a real contact's.", "properties": {}}, "notes": ["on this polar face the barrier is rough, as the potential's slope in the semiconductor's middle is followed in a straight line to the face", "every interface is clean and at 0 K; the search lets the outer 3 to 4 Å of each crystal mix, which for a reactive metal can take up most or all of the contact, as that may be only 11 Å thick", "the search is short and can miss the lowest arrangement, and the barriers have no image lowering or band bending", "the k-mesh is shifted to leave out the zone's centre, so states at a band's very edge aren't sampled; a negative barrier means that the Fermi level lies in the band, and its size is rough", "VASP supplied the band edges' small steps from the k-mesh to the true extrema, and the spin–orbit shift", "in choosing the cells, any more or less O than a stoichiometric face has was priced at whichever end of the semiconductor's range of chemical potentials favours it least", "the search could add or remove outer atoms, so the element that meets the contact needn't be the one that usually ends this face"], "caution": "Some of these results are doubtful; see the notes after them.", "electron_barrier_eV": -1.31, "hole_barrier_eV": 3.81, "hse06_band_gap_eV": 2.5, "interface_energy_J_per_m2": -2.72, "interface_energy_with_no_reservoir_J_per_m2": -1.08, "values_are": "means over the cells", "cells_without_a_result": 0, "barrier_standard_error_eV": 0.27, "barrier_standard_error_is": "from the 0.27 eV by which such a contact's cells usually scatter", "chemical_potentials_against_the_elements_eV": {"Zn": -1.64, "O": -1.64, "Zr": 0.0, "Cr": 0.0}, "cells": [{"contact_face": "(111)", "contact_strains_percent": [-1.6, -1.6], "area_angstrom2": 63.6, "formula": "Cr39O70Zn62Zr26", "electron_barrier_eV": -1.31, "hole_barrier_eV": 3.81, "interface_energy_J_per_m2": -2.72, "rough_electron_barrier_at_the_opposite_face_eV": 0.35, "depth_of_the_deepest_atom_whose_bonding_differs_from_the_bulks_angstrom": 5.1, "k_mesh": [4, 4, 1], "largest_force_eV_per_angstrom": 0.047, "relaxation_settled": true, "thickest_mixed_layer_angstrom": 2.0, "contact_atoms": 65, "contact_atoms_over_3.6_angstrom_from_the_semiconductors": 30, "structure_from_the_learned_potential": {"lattice_angstrom": [[-1.619, 8.415, 0.0], [-6.478, -5.61, 0.0], [1.237, -2.344, 40.213]], "species": ["Cr", "Cr", "Cr", "Cr", "Cr", "Cr", "Cr", "Cr", "Cr", "Zr", "Zr", "Zr", "Cr", "Cr", "Cr", "Zr", "O", "O", "Zr", "O", "O", "Zr", "O", "O", "O", "Zr", "Zn", "Zn", "Zn", "Zn", "Zn", "Zn", "O", "O", "O", "O", "O", "O", "O", "Zn", "Zn", "Zn", "Zn", "Zn", "Zn", "Zn", "O", "O", "O", "O", "O", "O", "O", "Zn", "Zn", "Zn", "Zn", "Zn", "Zn", "Zn", "O", "O", "O", "O", "O", "O", "O", "Zn", "Zn", "Zn", "Zn", "Zn", "Zn", "Zn", "O", "O", "O", "O", "O", "O", "O", "Zn", "Zn", "Zn", "Zn", "Zn", "Zn", "Zn", "O", "O", "O", "O", "O", "O", "O", "Zn", "Zn", "Zn", "Zn", "Zn", "Zn", "Zn", "O", "O", "O", "O", "O", "O", "O", "Zn", "Zn", "Zn", "Zn", "Zn", "Zn", "Zn", "Zn", "Zn", "Zn", "O", "O", "Zn", "O", "Zn", "Zn", "O", "O", "O", "Zn", "Zn", "Zn", "O", "O", "Zn", "Zn", "O", "O", "O", "Zn", "Zn", "O", "O", "Zr", "O", "Zn", "O", "O", "O", "O", "O", "O", "O", "Zr", "Zr", "Zr", "Cr", "Cr", "Cr", "Zr", "Zr", "Zr", "Cr", "Cr", "Cr", "Cr", "Cr", "Cr", "Cr", "Cr", "Cr", "Zr", "Zr", "Zr", "Cr", "Cr", "Cr", "Zr", "Zr", "Zr", "Cr", "Cr", "Cr", "Cr", "Cr", "Cr", "Cr", "Cr", "Cr", "Zr", "Zr", "Zr", "Cr", "Cr", "Cr", "Zr", "Zr", "Zr"], "cartesian_positions_angstrom": [[-5.176, -1.535, -15.612], [-1.848, 1.214, -15.611], [-4.307, 0.76, -15.603], [-5.974, -3.952, -15.601], [-1.819, 7.766, -15.608], [-5.119, 5.018, -15.598], [-2.704, 5.417, -15.578], [-6.727, 0.244, -15.567], [-3.47, 3.154, -15.517], [-2.617, -1.043, -14.082], [-5.836, 2.648, -14.046], [-1.103, 3.475, -13.768], [-4.919, -2.913, -13.666], [-3.198, 1.536, -13.67], [-1.554, 6.281, -13.597], [-5.247, -0.108, -12.744], [-6.122, 4.066, -12.508], [-3.864, -1.867, -12.482], [-3.944, 4.92, -12.438], [-2.94, 7.107, -12.429], [-6.686, 1.49, -12.424], [-0.161, 0.527, -12.323], [-1.939, 1.889, -12.324], [-1.874, 4.754, -12.247], [-4.014, 3.665, -10.78], [-3.001, 2.007, -10.498], [-0.916, 4.444, -10.283], [-6.92, 1.428, -10.15], [-1.276, -0.448, -9.942], [-4.859, -0.315, -9.954], [-5.829, 4.085, -9.953], [-6.549, -3.604, -9.888], [-3.197, 1.875, -8.41], [-1.633, 4.679, -8.253], [-4.946, 4.627, -8.2], [-6.445, 1.849, -8.139], [-1.584, -0.951, -8.098], [-4.837, -0.886, -8.085], [-6.489, -3.731, -7.914], [-3.284, 5.54, -7.636], [-4.831, 2.773, -7.525], [-1.645, 2.876, -7.498], [-3.187, 0.019, -7.501], [-4.832, -2.756, -7.462], [-6.538, -0.017, -7.476], [-8.029, 2.778, -7.412], [-4.846, -2.791, -5.503], [-6.489, -0.005, -5.524], [-3.226, 0.017, -5.557], [-4.836, 2.792, -5.576], [0.006, -0.009, -5.472], [-1.645, 2.821, -5.547], [-3.255, 5.598, -5.623], [-6.487, -3.723, -4.907], [-1.652, 4.692, -4.9], [-4.852, -0.92, -4.897], [-6.455, 1.866, -4.89], [-1.625, -0.971, -4.908], [-3.233, 1.868, -4.882], [-4.847, 4.667, -4.907], [-6.478, -3.74, -2.929], [-1.619, 4.675, -2.929], [-4.858, -0.935, -2.929], [-6.478, 1.87, -2.929], [-1.619, -0.935, -2.929], [-3.239, 1.87, -2.929], [-4.858, 4.675, -2.929], [-4.858, -2.805, -2.296], [-6.478, 0.0, -2.296], [-3.239, 0.0, -2.296], [-4.858, 2.805, -2.296], [0.0, 0.0, -2.296], [-1.619, 2.805, -2.296], [-3.239, 5.61, -2.296], [-4.858, -2.805, -0.316], [-6.478, 0.0, -0.316], [-3.239, 0.0, -0.316], [-4.858, 2.805, -0.316], [0.0, 0.0, -0.316], [-1.619, 2.805, -0.316], [-3.239, 5.61, -0.316], [-6.478, -3.74, 0.316], [-1.619, 4.675, 0.316], [-4.858, -0.935, 0.316], [-6.478, 1.87, 0.316], [-1.619, -0.935, 0.316], [-3.239, 1.87, 0.316], [-4.858, 4.675, 0.316], [-6.478, -3.74, 2.296], [-1.619, 4.675, 2.296], [-4.858, -0.935, 2.296], [-6.478, 1.87, 2.296], [-1.619, -0.935, 2.296], [-3.239, 1.87, 2.296], [-4.858, 4.675, 2.296], [-4.858, -2.805, 2.929], [-6.478, 0.0, 2.929], [-3.239, 0.0, 2.929], [-4.858, 2.805, 2.929], [0.0, 0.0, 2.929], [-1.619, 2.805, 2.929], [-3.239, 5.61, 2.929], [-4.907, -2.801, 4.969], [-6.47, 0.035, 4.973], [-3.245, 0.015, 4.906], [-4.882, 2.762, 4.908], [0.052, 0.018, 4.936], [-1.602, 2.774, 4.986], [-3.249, 5.59, 4.995], [-6.482, -3.767, 5.598], [-1.59, 4.648, 5.433], [-4.829, -0.927, 5.489], [-6.469, 1.903, 5.666], [-1.609, -0.88, 5.388], [-3.264, 1.866, 5.515], [-4.922, 4.618, 5.42], [-3.343, 5.625, 7.52], [-1.7, 2.78, 8.028], [-6.412, 0.272, 7.693], [-1.598, -0.896, 7.398], [-4.906, 4.555, 7.466], [-3.158, 0.046, 8.136], [-1.581, 4.726, 7.614], [-7.875, 2.418, 7.982], [-4.781, -2.749, 8.006], [-6.475, -3.904, 7.835], [-3.314, 1.89, 7.513], [-4.835, -0.859, 7.539], [-5.058, 2.653, 8.104], [-2.086, 4.996, 9.807], [-6.483, -3.714, 9.933], [-1.61, 6.887, 9.761], [-4.775, -2.728, 10.006], [-3.351, 2.107, 11.392], [-4.286, -1.044, 10.781], [-2.82, 0.033, 10.082], [-4.902, 2.726, 10.086], [-1.56, 3.126, 10.17], [-5.153, 4.474, 10.894], [-6.407, 1.73, 10.84], [-3.479, 5.524, 11.12], [-6.121, -5.101, 11.184], [-1.379, -0.761, 11.288], [-5.832, -0.069, 11.428], [-6.933, -1.644, 11.63], [-3.386, -1.081, 12.734], [-1.533, 0.828, 12.853], [-5.31, 4.445, 12.954], [-5.818, -2.543, 13.008], [-2.252, 6.819, 13.07], [-6.281, 2.029, 13.131], [-1.774, 3.698, 13.047], [-5.988, -4.564, 13.296], [-3.259, 4.998, 13.336], [-4.864, 0.359, 13.417], [-2.068, -0.581, 14.23], [-5.072, 3.026, 14.3], [-6.834, -1.579, 14.417], [-2.484, 2.115, 14.42], [-4.176, -2.45, 14.545], [-7.445, 1.197, 14.788], [-3.326, -0.162, 16.158], [-6.547, 3.583, 16.226], [-4.118, 4.056, 16.207], [-6.563, -3.024, 16.216], [-3.38, 6.377, 16.235], [-5.76, -0.638, 16.243], [-0.848, 0.319, 16.225], [-4.9, 1.664, 16.252], [-1.788, 4.509, 16.299], [-4.148, -2.502, 17.762], [-7.386, 1.236, 17.838], [-2.504, 2.149, 17.747], [-3.072, 4.962, 18.297], [-4.684, 0.297, 18.257], [-6.296, -4.384, 18.336], [-6.837, -1.586, 18.868], [-1.988, -0.634, 18.854], [-5.219, 3.104, 18.86], [-1.986, 5.904, 20.432], [-3.608, 1.227, 20.414], [-5.222, -3.448, 20.438], [-4.416, 5.441, 20.416], [-6.025, 0.758, 20.435], [-1.184, 1.699, 20.439], [-2.795, 3.565, 20.418], [-4.41, -1.108, 20.423], [-7.653, 2.634, 20.447], [-6.836, -1.584, 21.986], [-1.989, -0.63, 21.991], [-5.226, 3.099, 21.98], [-4.15, -2.519, 22.577], [-7.372, 1.229, 22.548], [-2.517, 2.176, 22.546], [-3.065, 4.976, 23.03], [-4.663, 0.298, 23.052], [-6.332, -4.396, 23.115]]}, "structure_relaxed_in_r2scan": {"lattice_angstrom": [[-1.619, 8.415, 0.0], [-6.478, -5.61, 0.0], [1.21, -2.326, 40.161]], "species": ["Cr", "Cr", "Cr", "Cr", "Cr", "Cr", "Cr", "Cr", "Cr", "Zr", "Zr", "Zr", "Cr", "Cr", "Cr", "Zr", "O", "O", "Zr", "O", "O", "Zr", "O", "O", "O", "Zr", "Zn", "Zn", "Zn", "Zn", "Zn", "Zn", "O", "O", "O", "O", "O", "O", "O", "Zn", "Zn", "Zn", "Zn", "Zn", "Zn", "Zn", "O", "O", "O", "O", "O", "O", "O", "Zn", "Zn", "Zn", "Zn", "Zn", "Zn", "Zn", "O", "O", "O", "O", "O", "O", "O", "Zn", "Zn", "Zn", "Zn", "Zn", "Zn", "Zn", "O", "O", "O", "O", "O", "O", "O", "Zn", "Zn", "Zn", "Zn", "Zn", "Zn", "Zn", "O", "O", "O", "O", "O", "O", "O", "Zn", "Zn", "Zn", "Zn", "Zn", "Zn", "Zn", "O", "O", "O", "O", "O", "O", "O", "Zn", "Zn", "Zn", "Zn", "Zn", "Zn", "Zn", "Zn", "Zn", "Zn", "O", "O", "Zn", "O", "Zn", "Zn", "O", "O", "O", "Zn", "Zn", "Zn", "O", "O", "Zn", "Zn", "O", "O", "O", "Zn", "Zn", "O", "O", "Zr", "O", "Zn", "O", "O", "O", "O", "O", "O", "O", "Zr", "Zr", "Zr", "Cr", "Cr", "Cr", "Zr", "Zr", "Zr", "Cr", "Cr", "Cr", "Cr", "Cr", "Cr", "Cr", "Cr", "Cr", "Zr", "Zr", "Zr", "Cr", "Cr", "Cr", "Zr", "Zr", "Zr", "Cr", "Cr", "Cr", "Cr", "Cr", "Cr", "Cr", "Cr", "Cr", "Zr", "Zr", "Zr", "Cr", "Cr", "Cr", "Zr", "Zr", "Zr"], "cartesian_positions_angstrom": [[-5.13, -1.548, -15.614], [-1.823, 1.209, -15.588], [-4.306, 0.742, -15.606], [-5.93, -3.95, -15.573], [-1.79, 7.771, -15.578], [-5.085, 5.002, -15.594], [-2.661, 5.431, -15.547], [-6.682, 0.25, -15.579], [-3.462, 3.16, -15.499], [-2.6, -1.06, -14.084], [-5.827, 2.602, -13.985], [-1.091, 3.519, -13.791], [-4.887, -2.942, -13.705], [-3.15, 1.541, -13.7], [-1.518, 6.281, -13.576], [-5.195, -0.175, -12.761], [-6.19, 4.038, -12.508], [-3.83, -1.915, -12.486], [-3.924, 4.904, -12.45], [-2.921, 7.06, -12.431], [-6.627, 1.38, -12.405], [-0.258, 0.554, -12.374], [-1.899, 1.982, -12.352], [-1.875, 4.734, -12.221], [-3.997, 3.732, -10.742], [-3.035, 1.996, -10.54], [-0.898, 4.49, -10.287], [-6.886, 1.54, -10.144], [-1.293, -0.399, -9.931], [-4.864, -0.393, -9.947], [-5.82, 4.129, -9.957], [-6.579, -3.612, -9.874], [-3.224, 1.88, -8.418], [-1.635, 4.665, -8.254], [-4.946, 4.64, -8.172], [-6.456, 1.833, -8.092], [-1.594, -0.933, -8.091], [-4.836, -0.893, -8.053], [-6.507, -3.731, -7.886], [-3.278, 5.554, -7.656], [-4.838, 2.778, -7.538], [-1.673, 2.861, -7.512], [-3.2, 0.037, -7.514], [-4.847, -2.766, -7.451], [-6.545, -0.034, -7.478], [-8.034, 2.779, -7.411], [-4.849, -2.795, -5.482], [-6.493, -0.012, -5.513], [-3.228, 0.022, -5.553], [-4.84, 2.793, -5.571], [0.003, -0.011, -5.46], [-1.653, 2.821, -5.544], [-3.254, 5.601, -5.621], [-6.495, -3.722, -4.915], [-1.657, 4.691, -4.906], [-4.851, -0.918, -4.904], [-6.456, 1.863, -4.899], [-1.63, -0.968, -4.916], [-3.238, 1.872, -4.885], [-4.844, 4.667, -4.916], [-6.478, -3.74, -2.929], [-1.619, 4.675, -2.929], [-4.858, -0.935, -2.929], [-6.478, 1.87, -2.929], [-1.619, -0.935, -2.929], [-3.239, 1.87, -2.929], [-4.858, 4.675, -2.929], [-4.858, -2.805, -2.296], [-6.478, 0.0, -2.296], [-3.239, 0.0, -2.296], [-4.858, 2.805, -2.296], [0.0, 0.0, -2.296], [-1.619, 2.805, -2.296], [-3.239, 5.61, -2.296], [-4.858, -2.805, -0.316], [-6.478, 0.0, -0.316], [-3.239, 0.0, -0.316], [-4.858, 2.805, -0.316], [0.0, 0.0, -0.316], [-1.619, 2.805, -0.316], [-3.239, 5.61, -0.316], [-6.478, -3.74, 0.316], [-1.619, 4.675, 0.316], [-4.858, -0.935, 0.316], [-6.478, 1.87, 0.316], [-1.619, -0.935, 0.316], [-3.239, 1.87, 0.316], [-4.858, 4.675, 0.316], [-6.478, -3.74, 2.296], [-1.619, 4.675, 2.296], [-4.858, -0.935, 2.296], [-6.478, 1.87, 2.296], [-1.619, -0.935, 2.296], [-3.239, 1.87, 2.296], [-4.858, 4.675, 2.296], [-4.858, -2.805, 2.929], [-6.478, 0.0, 2.929], [-3.239, 0.0, 2.929], [-4.858, 2.805, 2.929], [0.0, 0.0, 2.929], [-1.619, 2.805, 2.929], [-3.239, 5.61, 2.929], [-4.91, -2.804, 4.944], [-6.468, 0.025, 4.964], [-3.248, 0.014, 4.898], [-4.893, 2.748, 4.91], [0.051, 0.023, 4.927], [-1.608, 2.769, 4.956], [-3.243, 5.588, 5.002], [-6.486, -3.762, 5.65], [-1.577, 4.631, 5.46], [-4.822, -0.938, 5.521], [-6.485, 1.895, 5.652], [-1.609, -0.865, 5.422], [-3.258, 1.866, 5.542], [-4.932, 4.612, 5.423], [-3.34, 5.596, 7.49], [-1.666, 2.775, 8.073], [-6.373, 0.317, 7.687], [-1.578, -0.92, 7.426], [-4.918, 4.543, 7.455], [-3.118, 0.056, 8.178], [-1.559, 4.74, 7.664], [-7.847, 2.412, 8.015], [-4.782, -2.732, 8.03], [-6.446, -3.936, 7.846], [-3.296, 1.901, 7.533], [-4.808, -0.837, 7.56], [-5.036, 2.654, 8.138], [-2.056, 5.017, 9.787], [-6.444, -3.704, 9.943], [-1.568, 6.921, 9.813], [-4.737, -2.713, 10.039], [-3.298, 2.058, 11.294], [-4.29, -1.034, 10.844], [-2.824, 0.082, 10.167], [-4.892, 2.725, 10.113], [-1.585, 3.111, 10.217], [-5.114, 4.48, 10.907], [-6.372, 1.752, 10.947], [-3.435, 5.539, 11.128], [-6.116, -5.076, 11.248], [-1.335, -0.756, 11.281], [-5.838, -0.074, 11.486], [-6.947, -1.649, 11.661], [-3.401, -1.11, 12.804], [-1.56, 0.831, 12.883], [-5.266, 4.456, 12.962], [-5.83, -2.552, 13.036], [-2.278, 6.851, 13.078], [-6.28, 2.039, 13.175], [-1.767, 3.726, 13.108], [-6.037, -4.546, 13.35], [-3.255, 5.034, 13.352], [-4.832, 0.37, 13.487], [-2.059, -0.577, 14.255], [-5.082, 3.05, 14.331], [-6.814, -1.572, 14.46], [-2.501, 2.135, 14.456], [-4.175, -2.448, 14.557], [-7.434, 1.216, 14.808], [-3.333, -0.153, 16.217], [-6.589, 3.585, 16.272], [-4.143, 4.055, 16.215], [-6.584, -2.985, 16.251], [-3.378, 6.366, 16.28], [-5.745, -0.602, 16.274], [-0.865, 0.329, 16.234], [-4.922, 1.687, 16.29], [-1.796, 4.536, 16.332], [-4.159, -2.493, 17.779], [-7.39, 1.249, 17.85], [-2.515, 2.17, 17.764], [-3.068, 4.986, 18.344], [-4.683, 0.322, 18.329], [-6.302, -4.358, 18.346], [-6.845, -1.565, 18.868], [-1.993, -0.619, 18.859], [-5.228, 3.125, 18.862], [-1.981, 5.926, 20.43], [-3.599, 1.251, 20.416], [-5.227, -3.431, 20.431], [-4.413, 5.463, 20.411], [-6.023, 0.775, 20.424], [-1.176, 1.713, 20.422], [-2.794, 3.582, 20.406], [-4.413, -1.086, 20.415], [-7.653, 2.657, 20.437], [-6.836, -1.564, 21.98], [-1.983, -0.613, 21.986], [-5.226, 3.113, 21.969], [-4.147, -2.502, 22.489], [-7.378, 1.238, 22.506], [-2.53, 2.184, 22.502], [-3.057, 4.984, 22.994], [-4.666, 0.321, 23.037], [-6.326, -4.377, 23.077]]}}], "notes_on_the_results": {"notes": ["in cell 1 one or more of the contact's atoms have at least four O neighbours, as in their oxide, which the mixed layer's thickness can miss; the barrier is that of this reacted interface", "in cell 1 the two interfaces together hold much more O than the semiconductor's formula gives, as the search could add and remove atoms; a real contact with less O to draw on could have another barrier", "at electron barriers under 0.37 eV the Fermi level is inside r²SCAN's own conduction band, whose electrons may hold the barrier up", "in its cell the two crystals have mixed, so the interface isn't abrupt: the barrier there is that of the mixed layer found, and not of the contact's own crystal and face, and the interface energy includes the heat of that reaction, as far as this thin cell and short search let it go", "the search could add or remove atoms at the chemical potentials given, as if from a reservoir, and the interface energy includes what that gained; had the two crystals been their only source, with pure elements left over, the same cells would give −1.08 J/m², or less if those elements reacted in turn"]}, "run_times": ["structure search with the learned potential PET-MAD (197 atoms): 770 s on 16 vCPUs (Intel Xeon).", "r²SCAN relaxation in our DFT code (197 atoms): 458 s on 16 vCPUs (Intel Xeon).", "r²SCAN single point in our DFT code (197 atoms): 741 s on 60 vCPUs (Intel Xeon)."]}